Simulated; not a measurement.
{"formula": "Fe2Ir", "space_group": "Cmcm", "property": "phonon-limited electrical resistivity", "method": {"name": "Harmonic phonons and their coupling to each spin's electrons by linear response in PBEsol, without spin–orbit coupling, and then the Boltzmann equation with the spins held in the ground state's order, whose result our own script scales to the converged plasma energies", "program": "dft", "known_error": "It leaves out magnons and disorder of the spins, and in our tests it gave 0.24 to 0.79 times the measured resistivities of seven magnets that are ordered at 300 K, and Fe's current a polarisation of 21%, against 77% measured in a film (arXiv:2412.20531)."}, "notes": ["Its metals are perfectly ordered here, and a real alloy of them may not be. The resistivity is the ordered model's. Scattering by disorder is left out, and can far outweigh the phonons', so the disordered alloy's may be many times higher.", "The mesh of phonons stands for a supercell 13 Å wide.", "The resistivity that is given without an axis is the inverse of the conductivity's mean over directions, any mean free path is a mean too, and each plasma energy a root mean square.", "Magnons and disorder of the spins are left out. They add to the resistivity and mix the two spins' currents, the more so the nearer the ordering temperature is, which isn't calculated here. Spin–orbit coupling, which mixes the spins, is left out too, and may matter with Ir.", "A magnet's phonons are interpolated plainly, with no correction from the mesh for the Fermi surface, which can put λ a fifth or more off.", "These numbers are for spins that are held in order, which can itself make directions differ. If the real crystal orders only below 300 K, or not at all, then at 300 K its current isn't polarised, and any disordered moments may scatter more than the phonons do.", "It's in PBEsol since we don't run r²SCAN's linear response on magnets.", "The remaining notes are on the crystal's structure and ground state.", "r²SCAN puts the magnetic metals Cr, Fe and Co too low in energy beside many of their compounds, so one that has been made can seem unstable, most of all where that element is among its competing phases.", "The magnetic orders were compared without spin–orbit coupling, which is strong on Ir, and can change which is lowest.", "r²SCAN can give a metal moments that are too large, or that the real one lacks, and can choose the wrong order."], "caution": "Some of these results are doubtful; see the notes after them.", "values": {"resistivity_300K_microohm_cm": 19, "resistivity_by_axis_300K_microohm_cm": {"a": 18, "b": 17, "c": 23}, "current_weighted_mean_free_path_300K_nm": 5.6, "currents_spin_polarisation_towards_the_majority_percent": 63, "largest_size_of_that_polarisation_along_any_direction_percent": 71, "carriers_by_spin": {"majority": {"plasma_energy_eV": 4.2, "states_at_fermi_level_per_eV_per_atom": 0.46, "electron_phonon_coupling_lambda": 0.37, "transport_electron_phonon_coupling": 0.37}, "minority": {"plasma_energy_eV": 3.0, "states_at_fermi_level_per_eV_per_atom": 0.62, "electron_phonon_coupling_lambda": 0.86, "transport_electron_phonon_coupling": 0.86}}}, "structure": {"cell": {"a": 2.935, "b": 12.647, "c": 4.215}, "sites": [["Fe", "4c", 0, 0.0874, 0.25], ["Fe", "4c", 0, 0.7486, 0.25], ["Ir", "4c", 0, 0.4161, 0.25]], "relaxed_in": "r²SCAN", "starting_structure": "a calculated one from the Alexandria database"}, "ground_state": {"method": "r²SCAN", "program": "dft", "energy_above_hull_meV_per_atom": 20, "magnetic_order": "ferromagnetic"}, "notes_on_the_results": {"notes": ["The values aren't for the structure given, but for the one to which it relaxes again in PBEsol, where its volume is 5.8% smaller, its cell's proportions change by 3% and its atoms move by up to 0.10 Å. The moments within its atoms' spheres are 24% below the ground state's, and its net moment is 5.51 μB per formula unit, against the ground state's 7.02.", "The current is shared between the spins by Ziman's formula, as if only phonons scattered, and no collision flipped a spin. Its polarisation is then +63% in the mean over directions, and runs from +57% to +71% with the direction.", "Any mean free path isn't scaled to the converged plasma energies, and its convergence wasn't checked. With an eighth of the points on the mesh for the Fermi surface, the resistivity differs by up to 1%. For any spin that carries much of the current, the full mesh's density of states is within 3% of the converged one. The phonons' own mesh wasn't refined. At q = (0, 0, 0.5), q = (0, 1, 0.5) and q = (0.5, 0.5, 0.5) in the reciprocal axes of the cell that is given, where a distortion would double the primitive cell, the phonons are merely interpolated, so an instability there could be missed.", "The remaining notes are on the crystal's structure and ground state.", "The crystal's relaxation moved far from the starting structure."]}, "run_times": {"this_property": ["PBEsol single point, 2 runs (6 atoms, spin-polarised): 7 s (120 k-points) and 28 s (1,296 k-points) on 4 vCPUs (AMD EPYC).", "PBEsol relaxation (6 atoms, 560 k-points, spin-polarised, 8 steps): 10 s on 16 vCPUs (AMD EPYC).", "PBEsol DFPT electron–phonon coupling with its ground state and Boltzmann resistivity (6 atoms, 972 k-points, 36-point q-mesh, 18,432-point fine k- and q-mesh, spin-polarised): 2.5 h on 60 vCPUs (Intel Xeon).", "Together these used 147 vCPU-hours."]}}